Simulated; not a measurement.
{"formula": "Cs3AuHF", "space_group": "P2_1/m", "property": "orbital make-up of the electronic states", "method": {"name": "r²SCAN+rVV10, with Löwdin's projections of the states", "program": "our DFT code", "known_error": "In our tests on 61 crystals, our DFT code and VASP agreed within 0.05 eV on a centre and 1 point on a share nine times in ten, but another choice of orbitals often changes a share by 10 to 60% of itself, and typically moves a centre by 0.1 eV, or by 0.3 for an early metal's d and 0.7 for a metal's p."}, "notes": ["Our DFT code projects the states on free atoms' orbitals, made orthogonal by Löwdin's method, and our own script averages over energy, so counts and shares are approximate.", "A shell's centre is the mean energy of the middle 80% of its filled states, over all its element's atoms, and its marks are the means around their 10% and 90% points. Its count includes its share of the bonds, so a formally empty shell has one too.", "What a shell has below the lowest energy that is counted, as in the 2s bands of N, O and F, is left out, so its count can be short.", "Energies are from the valence-band top, and states are counted down to −12 eV, or −17 for Cs 5p. A shell may have gaps between its marks, so its centre is a mean and needn't be a level. Weight in a distant band can pull a mark far out, and the centre too.", "The shares of the highest filled and the lowest empty state are means over any states that are degenerate with them. Those within 0.3 eV can differ, since a flatter band nearby can outweigh that state.", "The empty d shell of Cs isn't projected on, so the other atoms' shares take in part of that weight.", "These states are calculated without spin–orbit coupling, which would split Au 5d and Cs 5p.", "The remaining notes are on the crystal's structure and ground state.", "In our tests on compounds of Rh, Ir, Pd, Pt or Au with oxygen or a halogen, the gap in r²SCAN+rVV10 was typically 30 to 50% narrower than HSE06's, which may itself be too wide."], "caution": "Some of these results are doubtful; see the notes after them.", "structure": {"cell": {"a": 8.05, "b": 4.599, "c": 11.457, "beta": 103.01}, "sites": [["Cs", "2e", 0.0634, 0.25, 0.1627], ["Cs", "2e", 0.5312, 0.25, 0.1547], ["Cs", "2e", 0.7122, 0.25, 0.526], ["Au", "2e", 0.1568, 0.25, 0.6852], ["H", "2e", 0.7394, 0.25, 0.9428], ["F", "2e", 0.3756, 0.25, 0.3527]], "relaxed_in": "r²SCAN+rVV10", "starting_structure": "a calculated one from the Alexandria database"}, "values": {"filled_shells": {"Cs 5p": {"electrons_per_atom": 6.0, "centre_eV": -7.99, "lower_mark_eV": -8.5, "upper_mark_eV": -7.5}, "Au 5d": {"electrons_per_atom": 10.0, "centre_eV": -1.9, "lower_mark_eV": -2.0, "upper_mark_eV": -1.8}, "H 1s": {"electrons_per_atom": 1.6, "centre_eV": -0.16, "lower_mark_eV": -0.6, "upper_mark_eV": -0.1}, "F 2p": {"electrons_per_atom": 5.8, "centre_eV": -2.86, "lower_mark_eV": -3.4, "upper_mark_eV": -2.7}}, "shares_within_0.3_eV_of_the_valence_band_top_percent": {"H 1s": 75, "Au 5d": 1, "F 2p": 1, "the rest": 24}, "shares_within_0.3_eV_of_the_conduction_band_bottom_percent": {"H 1s": 1, "F 2p": 1, "the rest": 98}, "shares_of_the_highest_filled_state_percent": {"H 1s": 74, "F 2p": 1, "the rest": 25}, "shares_of_the_lowest_empty_state_percent": {"F 2p": 1, "the rest": 99}}, "ground_state": {"method": "r²SCAN+rVV10", "program": "our DFT code", "energy_above_hull_meV_per_atom": 57, "magnetic_order": "none"}, "notes_on_the_results": {"notes": ["The highest energy at which Cs 5p holds most of the states is −7.44 eV, and the next band begins 4.40 eV above that.", "The rest of the states lies in shells that aren't named, such as most elements' outer s, or in no orbital, as between the atoms. At the conduction-band bottom it is so large that the named shells are a poor description. Most metals' empty p shells aren't projected on, so their neighbours' counts and shares take in part of that weight.", "The remaining notes are on the crystal's structure and ground state.", "The crystal's relaxation moved far from the starting structure."]}, "run_times": {"this_property": ["Our DFT code, r²SCAN+rVV10 single point with density of states (12 atoms, 72 k-points, 420-point k-mesh for the density of states): 28 s on 16 vCPUs (Intel Xeon)."]}}